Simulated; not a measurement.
{"formula": "HgAsP", "space_group": "P3m1", "property": "Seebeck coefficient against doping and temperature", "of": {"carriers": "holes"}, "method": {"name": "Boltzmann equation at a constant relaxation time, on HSE06's bands with spin–orbit coupling, as our own script fitted them to its levels and r²SCAN's", "program": "The DFT code and BoltzTraP2 26.3.1", "known_error": "In our tests on 16 doped crystals with gaps under 1 eV in r²SCAN, it missed 66 measured coefficients by 20 μV/K in the median, and nine in ten by under 70."}, "notes": ["BoltzTraP2 interpolated the bands from 514 k-points that symmetry leaves distinct, and misses further points near the edges by about 1 meV.", "The undoped values hang on the gap, and the coefficient above all on the assumption that electrons and holes have the same relaxation time. At 300 K they hold only for a perfect crystal, since a real one's defects can outnumber so few carriers. At 300 K the coefficient can be tens of μV/K off, since the sums count no state over 18 kT from the Fermi level.", "Each mass is that of one parabolic band with as many holes and the same conductivity or Seebeck coefficient. Those are of the holes alone, and count the undoped crystal's own among them.", "While one sign of carrier conducts, the coefficient depends on how the relaxation time changes with energy, and not on its length. The second set of values has scattering in proportion to the density of states, which in doped crystals missed measurements by more, nearly always falling short, and sometimes had the wrong sign.", "Doping only moves the Fermi level in the static crystal's bands, which is crude at 10²¹ per cm³. Phonon drag and polarons are left out, and whether the crystal can be so doped or so heated isn't calculated.", "The remaining notes are on the crystal's structure and ground state.", "Without spin–orbit coupling, a narrow gap in r²SCAN+rVV10 of a compound of Sb, Te, Hg or Tl can be too wide as well as too narrow."], "caution": "Some of these results are doubtful; see the notes after them.", "structure": {"cell": {"a": 3.414, "c": 7.417}, "sites": [["Hg", "1a", 0, 0, 0], ["As", "1b", "1/3", "2/3", 0.4239], ["P", "1c", "2/3", "1/3", 0.6001]], "relaxed_in": "r²SCAN+rVV10", "starting_structure": "a calculated one from the Alexandria database"}, "values": {"net_doping_per_cm3": [1e+18, 1e+19, 1e+20, 1e+21], "seebeck_coefficient_microvolt_per_K": {"300 K": [550, 352, 159, 48], "600 K": [528, 433, 241, 92], "900 K": [-50, 369, 295, 128]}, "seebeck_coefficient_with_scattering_by_density_of_states_microvolt_per_K": {"300 K": [535, 337, 142, 24], "600 K": [235, 393, 202, 47], "900 K": [-298, 98, 238, 73]}, "seebeck_coefficient_by_axis_microvolt_per_K": {"a": {"300 K": [632, 434, 243, 79], "600 K": [212, 545, 353, 138], "900 K": [-327, 195, 385, 178]}, "c": {"300 K": [546, 347, 153, 34], "600 K": [594, 417, 222, 68], "900 K": [326, 434, 269, 100]}}, "conductivity_over_relaxation_time_1e18_per_ohm_m_s": {"300 K": [0.092, 0.92, 8.9, 84], "600 K": [0.097, 0.87, 8.6, 82], "900 K": [0.63, 1.0, 8.4, 79]}, "conductivity_over_relaxation_time_by_axis_1e18_per_ohm_m_s": {"a": {"300 K": [0.007, 0.072, 0.87, 39], "600 K": [0.025, 0.16, 1.8, 41], "900 K": [0.54, 0.41, 2.8, 44]}, "c": {"300 K": [0.26, 2.6, 25, 170], "600 K": [0.24, 2.3, 22, 160], "900 K": [0.8, 2.2, 20, 150]}}, "undoped_seebeck_coefficient_microvolt_per_K": {"300 K": -360, "600 K": -191, "900 K": -134}, "undoped_seebeck_coefficient_with_scattering_by_density_of_states_microvolt_per_K": {"300 K": -912, "600 K": -471, "900 K": -321}, "undoped_seebeck_coefficient_by_axis_microvolt_per_K": {"a": {"300 K": -1071, "600 K": -547, "900 K": -362}, "c": {"300 K": 672, "600 K": 378, "900 K": 262}}, "undoped_conductivity_over_relaxation_time_1e18_per_ohm_m_s": {"300 K": 6.1e-05, "600 K": 0.054, "900 K": 0.66}, "undoped_conductivity_over_relaxation_time_by_axis_1e18_per_ohm_m_s": {"a": {"300 K": 5.4e-05, "600 K": 0.049, "900 K": 0.63}, "c": {"300 K": 7.4e-05, "600 K": 0.062, "900 K": 0.72}}, "undoped_carriers_of_each_sign_per_cm3": {"300 K": 210000000000000.0, "600 K": 2e+17, "900 K": 2.5e+18}, "fermi_level_below_the_valence_band_top_eV": {"300 K": [-0.11, -0.05, 0.02, 0.22], "600 K": [-0.27, -0.15, -0.02, 0.21], "900 K": [-0.36, -0.26, -0.08, 0.19]}, "conductivity_mass_in_electron_masses": {"300 K": [0.31, 0.31, 0.32, 0.34], "600 K": [0.32, 0.32, 0.33, 0.34], "900 K": [0.33, 0.33, 0.34, 0.35]}, "seebeck_mass_in_electron_masses": {"300 K": [1.6, 1.5, 1.4, 1.6], "600 K": [1.5, 1.5, 1.5, 1.6], "900 K": [1.5, 1.5, 1.5, 1.6]}, "highest_power_factor_over_relaxation_time_1e10_W_per_m_K2_s": {"300 K": 22, "600 K": 70, "900 K": 130}, "doping_at_that_power_factor_per_cm3": {"300 K": 1e+20, "600 K": 8e+20, "900 K": 1e+21}, "seebeck_coefficient_at_that_power_factor_microvolt_per_K": {"300 K": 159, "600 K": 103, "900 K": 128}, "gap_of_these_bands_eV": 0.61}, "ground_state": {"method": "r²SCAN+rVV10", "program": "dft", "energy_above_hull_meV_per_atom": 66, "magnetic_order": "none"}, "notes_on_the_results": {"notes": ["The bands are r²SCAN's, corrected by a fit to HSE06's own levels at 65 k-points. Near the edges the fit misses a point that is left out of it by about 2 meV, on average.", "The bands have a gap of 0.61 eV, against a gap of 0.46 eV in r²SCAN with spin–orbit coupling.", "Within 0.3 eV of their top, the valence bands have maxima at Γ (one valley), at K (2 valleys, 0.10 eV lower) and at L (3 valleys, 0.12 eV lower). Valleys with a barrier of under 15 meV between them count as one.", "The undoped crystal's own electrons and holes change the coefficient by 10 μV/K or more up to 10¹⁸ per cm³ at 600 K and up to 10¹⁹ at 900 K, and the second set's often at heavier doping and lower temperature too. Those values, of which some even have their sign reversed, hang on the gap, and on giving electrons and holes the same relaxation time.", "The values without an axis are for grains of all orientations side by side. It can conduct under 5% as well in the plane of a and b as it does at best, so the coefficient there is of little use, and a few carriers of the other sign can set it.", "The highest power factor is sought among the dopings of 10¹⁷ to 10²¹ per cm³ that give the coefficient the carriers' own sign, and leave the Fermi level within 0.5 eV of the gap. At 900 K it is still rising at one of those limits."]}, "run_times": {"this_property": ["r²SCAN single point, 2 runs (3 atoms): 5 s (144 k-points) and 7 s (605 k-points) on 4 vCPUs (AMD EPYC).", "r²SCAN single point with band energies, 2 runs (3 atoms, 405 k-points): 7 s (bands at 45 k-points) and 18 s (bands at 213 k-points) on 4 vCPUs (AMD EPYC).", "r²SCAN+SOC single point with band energies, 4 runs (3 atoms, 243 k-points): from 9 s (bands at 17 k-points) to 16 s (bands at 24 k-points) on 4 vCPUs, summing to 46 s.", "r²SCAN+SOC single point with band energies, 2 runs (3 atoms, 243 k-points): 10 s (bands at 228 k-points) and 10 s (bands at 264 k-points) on 16 vCPUs (AMD EPYC).", "Gaussian-process model of a hybrid's correction to the bands, 3 runs: 2 s each on 4 vCPUs (Intel Xeon), summing to 6 s.", "HSE06+SOC single point with band energies, 2 runs (3 atoms, 108 k-points, light settings): 58 s (bands at 28 k-points) and 2.5 min (bands at 20 k-points) on 16 vCPUs.", "BoltzTraP2, band interpolation and Boltzmann transport (3 atoms, 10 bands, 514 irreducible k-points): 11 s on 4 vCPUs (Intel Xeon).", "BoltzTraP2, band interpolation and search for valleys (3 atoms, 10 bands, 514 irreducible k-points): 6 s on 4 vCPUs (Intel Xeon).", "Together these used 68 vCPU-minutes."]}}